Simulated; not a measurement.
{"formula": "Pb2Se5", "space_group": "P1", "property": "surface energy and band edges", "of": {"face": "(-1 1 1)", "terminations": ["Pb, with Se at 1.03 Å beneath it as cut", "Se, with Se at 0.10 Å and Se at 0.27 Å beneath it as cut"]}, "method": {"name": "r²SCAN+rVV10 on a slab", "program": "dft"}, "notes": ["The slab's two sides differ, so its energy and stress are their means, and any pair of numbers is in the order of the terminations.", "The slab is bare and stoichiometric. A learned potential (PET-OMat) chose its cut and starting positions, from which r²SCAN+rVV10 relaxed it, with its middle held.", "The values leave out spin–orbit coupling.", "The remaining notes are on the crystal's structure and ground state.", "The ground state's two gaps alone don't show whether spin–orbit coupling has inverted the bands.", "Without spin–orbit coupling, the gap in r²SCAN+rVV10 of a compound of Pb, Bi or Po can be far wider than the real one, as it is in PbTe and Bi₂Te₃."], "caution": "Some of these results are doubtful; see the notes after them.", "structure": {"cell": {"a": 5.412, "b": 6.06, "c": 6.213, "alpha": 95.35, "beta": 94.67, "gamma": 106.42}, "sites": [["Pb", "1a", 0, 0, 0], ["Pb", "1a", 0.2205, 0.483, 0.4666], ["Se", "1a", -0.0156, -0.0627, 0.4948], ["Se", "1a", 0.1411, 0.5626, 0.99], ["Se", "1a", 0.5566, 0.5569, 0.8929], ["Se", "1a", 0.5732, 0.246, 0.2475], ["Se", "1a", 0.5778, 1.0054, 0.5402]], "relaxed_in": "r²SCAN+rVV10", "starting_structure": "a calculated one from the Alexandria database", "slab": {"atoms": 28, "thickness_A": 14.7, "surface_cell": {"a": 6.89, "b": 7.9, "gamma": 75.3}}}, "values": {"mean_surface_energy_J_per_m2": null, "ionisation_energy_eV": null, "electron_affinity_eV": null}, "ground_state": {"method": "r²SCAN+rVV10", "program": "dft", "energy_above_hull_meV_per_atom": 88, "magnetic_order": "none"}, "notes_on_the_results": {"notes": ["More than 3.5 Å below the face, neighbouring atoms move 0.8 Å against each other as the slab relaxes, so it may no longer be a piece of this crystal. So its figures are unreliable, and none is given as a value.", "The cut breaks 11.4 Pb–Se (2.96 to 3.34 Å) and 1.9 Se–Se (2.38 Å) bonds per nm², besides 3.8 Pb–Se (3.47 to 3.49 Å) contacts, for the two new faces together.", "The remaining notes are on the crystal's structure and ground state.", "The crystal's relaxation moved far from the starting structure."], "on_the_method": {"known_error": "None applies, since it gives no value."}}, "run_times": {"this_property": ["The learned potential PET-OMat, first guess at the structure, which DFT may not use (7 atoms): 11 s on 4 vCPUs (AMD EPYC).", "The learned potential PET-OMat, screening and relaxations of candidate slabs, 5 runs (at most 128 atoms): from 52 s (1 face) to 2.4 min (12 faces) on 16 vCPUs, summing to 6.3 min.", "r²SCAN+rVV10 single point, 30 runs: from 5 s (7 atoms, 180 k-points) to 5.5 min (84 atoms, 10 k-points, cell with vacuum) on 16 vCPUs, summing to 36 min.", "r²SCAN+rVV10 single point, 5 runs: from 11 s (7 atoms, 180 k-points) to 25 s (7 atoms, 990 k-points) on 16 vCPUs, summing to 86 s.", "r²SCAN+rVV10 single point (7 atoms, 1,080 k-points): 85 s on 4 vCPUs (AMD EPYC 9R45).", "r²SCAN+rVV10 relaxation in a fixed cell (28 atoms, 12 k-points, cell with vacuum, 9 steps): 81 s on 16 vCPUs (Intel Xeon).", "r²SCAN+rVV10 relaxation in a fixed cell, 5 runs (cell with vacuum): from 61 s (21 atoms, 16 k-points, 9 steps) to 5.4 min (84 atoms, 8 k-points, 12 steps) on 16 vCPUs, summing to 13 min.", "HSE06 single point with band energies (7 atoms, 80 k-points, bands at 8 k-points): 53 s on 16 vCPUs (Intel Xeon).", "HSE06 single point with band energies, 2 runs (7 atoms, 80 k-points): 31 s (bands at 14 k-points) and 38 s (bands at 15 k-points) on 16 vCPUs (AMD EPYC).", "r²SCAN+rVV10 single point with band energies, 2 runs (7 atoms, bands at 1 k-point): 18 s (80 k-points) and 23 s (112 k-points) on 4 vCPUs (Intel Xeon).", "r²SCAN+rVV10 single point with band energies (84 atoms, 10 k-points, bands at 11 k-points, cell with vacuum): 7.1 min on 16 vCPUs (Intel Xeon).", "HSE06 single point (21 atoms, 16 k-points, cell with vacuum): 3.2 min on 16 vCPUs (Intel Xeon).", "Together these used 19 vCPU-hours.", "These runs were for 10 cuts of its faces together."]}}